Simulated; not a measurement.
{"formula": "LiBiF6", "space_group": "R-3", "property": "Seebeck coefficient against doping and temperature", "of": {"carriers": "electrons"}, "method": {"name": "Boltzmann equation at a constant relaxation time, on r²SCAN's bands with spin–orbit coupling", "program": "The DFT code and BoltzTraP2 26.3.1", "known_error": "In our only tests with gaps over 1 eV in r²SCAN, on three oxides and TiCoSb, whose gaps reach 2.2 eV, it fell short of all 14 measured coefficients, typically by a third."}, "notes": ["BoltzTraP2 interpolated the bands from 101 k-points that symmetry leaves distinct, and misses further points near the edges by about 1 meV.", "Each mass is that of one parabolic band with as many electrons and the same conductivity or Seebeck coefficient.", "The values without an axis are for grains of all orientations side by side.", "While one sign of carrier conducts, the coefficient depends on how the relaxation time changes with energy, and not on its length. The second set of values has scattering in proportion to the density of states, which in doped crystals missed measurements by more, nearly always falling short, and sometimes had the wrong sign.", "The highest power factor is sought among the dopings of 10¹⁷ to 10²¹ per cm³ that give the coefficient the carriers' own sign, and leave the Fermi level within 0.5 eV of the gap.", "Doping only moves the Fermi level in the static crystal's bands, which is crude at 10²¹ per cm³. Phonon drag and polarons are left out, and whether the crystal can be so doped or so heated isn't calculated.", "The remaining notes are on the crystal's structure and ground state.", "The gap of a halide in r²SCAN is typically 25 to 35% too narrow, by our tests."], "structure": {"cell": {"a": 5.113, "c": 14.006}, "sites": [["Li", "3a", 0, 0, 0], ["Bi", "3b", 0, 0, 0.5], ["F", "18f", 0.0001, 0.3627, 0.7505]], "relaxed_in": "r²SCAN", "starting_structure": "a calculated one from the Materials Project"}, "values": {"net_doping_per_cm3": [1e+18, 1e+19, 1e+20, 1e+21], "seebeck_coefficient_microvolt_per_K": {"300 K": [-526, -330, -150, -42], "600 K": [-621, -423, -232, -82], "900 K": [-677, -479, -284, -114]}, "seebeck_coefficient_with_scattering_by_density_of_states_microvolt_per_K": {"300 K": [-470, -276, -104, -9], "600 K": [-560, -362, -173, -26], "900 K": [-612, -414, -220, -49]}, "seebeck_coefficient_by_axis_microvolt_per_K": {"a": {"300 K": [-526, -330, -149, -41], "600 K": [-619, -422, -230, -79], "900 K": [-675, -477, -282, -111]}, "c": {"300 K": [-527, -331, -151, -44], "600 K": [-623, -425, -234, -85], "900 K": [-681, -483, -288, -119]}}, "conductivity_over_relaxation_time_1e18_per_ohm_m_s": {"300 K": [0.02, 0.2, 1.9, 14], "600 K": [0.018, 0.18, 1.7, 13], "900 K": [0.015, 0.15, 1.5, 12]}, "conductivity_over_relaxation_time_by_axis_1e18_per_ohm_m_s": {"a": {"300 K": [0.019, 0.19, 1.8, 13], "600 K": [0.017, 0.17, 1.6, 12], "900 K": [0.014, 0.14, 1.4, 11]}, "c": {"300 K": [0.023, 0.23, 2.2, 17], "600 K": [0.02, 0.2, 2.0, 16], "900 K": [0.017, 0.17, 1.7, 14]}}, "fermi_level_above_the_conduction_band_bottom_eV": {"300 K": [-0.09, -0.03, 0.05, 0.23], "600 K": [-0.25, -0.13, 0.0, 0.21], "900 K": [-0.43, -0.25, -0.06, 0.18]}, "conductivity_mass_in_electron_masses": {"300 K": [1.4, 1.4, 1.4, 1.9], "600 K": [1.6, 1.6, 1.6, 2.1], "900 K": [1.8, 1.8, 1.9, 2.4]}, "seebeck_mass_in_electron_masses": {"300 K": [1.3, 1.3, 1.3, 1.4], "600 K": [1.3, 1.3, 1.4, 1.4], "900 K": [1.4, 1.4, 1.4, 1.4]}, "highest_power_factor_over_relaxation_time_1e10_W_per_m_K2_s": {"300 K": 4.4, "600 K": 11, "900 K": 17}, "doping_at_that_power_factor_per_cm3": {"300 K": 1e+20, "600 K": 3e+20, "900 K": 5e+20}, "seebeck_coefficient_at_that_power_factor_microvolt_per_K": {"300 K": -137, "600 K": -147, "900 K": -162}, "gap_of_these_bands_eV": 3.77}, "ground_state": {"method": "r²SCAN", "program": "dft", "energy_above_hull_meV_per_atom": 0, "magnetic_order": "none"}, "notes_on_the_results": {"notes": ["The bands have a gap of 3.77 eV, against a gap of 3.73 eV without spin–orbit coupling.", "Within 0.3 eV of their bottom, the conduction bands have minima at Γ (one valley)."]}, "run_times": {"this_property": ["r²SCAN+SOC single point with band energies, 2 runs (8 atoms, 98 k-points): 10 s (bands at 63 k-points) and 13 s (bands at 74 k-points) on 16 vCPUs (Intel Xeon).", "BoltzTraP2, band interpolation and Boltzmann transport (8 atoms, 13 bands, 101 irreducible k-points): 11 s on 4 vCPUs (AMD EPYC).", "BoltzTraP2, band interpolation and search for valleys (8 atoms, 13 bands, 101 irreducible k-points): 4 s on 4 vCPUs (AMD EPYC).", "Together these used 7.1 vCPU-minutes."]}}